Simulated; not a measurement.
{"formula": "RbNaBeI4", "space_group": "P2_1/m", "property": "Bader charges", "method": {"name": "r²SCAN+rVV10, with Bader's analysis of the density", "program": "our DFT code", "known_error": "In our tests on over 100 crystals, our DFT code's and VASP's mean charges of an element differed by 0.01 e in the median, and by about 0.3 e at most, in perchlorates, where our DFT code's match a calculation with all the electrons."}, "notes": ["A Bader charge is not an oxidation state: in a salt it's usually smaller, and in an alloy it also counts how the atoms share the space.", "Our own script averages the atoms' charges, and gives any maximum of the density on a bond between two like atoms of a non-metal or metalloid to those atoms.", "The values leave out spin–orbit coupling.", "The remaining notes are on the crystal's structure and ground state.", "The gap of a halide in r²SCAN+rVV10 is typically 25 to 35% too narrow, by our tests.", "With spin–orbit coupling a gap in r²SCAN+rVV10 is usually too narrow, so it needn't be nearer the real one than the gap without."], "values": {"mean_charges_e": {"Rb": 0.84, "Na": 0.88, "Be": 1.62, "I": -0.84}, "mean_basin_volumes_Å3": {"Rb": 30.0, "Na": 10.9, "Be": 2.6, "I": 53.2}}, "structure": {"cell": {"a": 7.254, "b": 7.843, "c": 9.549, "beta": 108.54}, "sites": [["Rb", "2e", 0.2457, 0.25, 0.4359], ["Na", "2e", 0.2703, 0.25, 0.9443], ["Be", "2e", 0.7073, 0.25, 0.8163], ["I", "2e", 0.8905, 0.25, 0.6417], ["I", "2e", 0.9191, 0.25, 0.067], ["I", "4f", 0.5053, 0.5033, 0.2274]], "relaxed_in": "r²SCAN+rVV10", "starting_structure": "a calculated one from the Alexandria database"}, "ground_state": {"method": "r²SCAN+rVV10", "program": "our DFT code", "energy_above_hull_meV_per_atom": 15, "magnetic_order": "none"}, "run_times": {"this_property": ["Our DFT code, r²SCAN+rVV10 single point with Bader charges (14 atoms, 80 k-points): 9 s on 16 vCPUs (AMD EPYC)."]}}